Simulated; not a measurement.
{"formula": "BaGaPO", "space_group": "P3m1", "property": "phonon spectrum", "method": {"name": "harmonic phonons by finite displacements in r²SCAN", "program": "The DFT code for the forces and phonopy 4.13 for the interpolation, with our own scripts for the force constants and sums", "known_error": "In our tests of r²SCAN on insulators without moments, the highest optical frequency at Γ, without any longitudinal shift, was typically 1.3% from the measured one (91 crystals) and the entropy at 298 K 1.2% (62), with nine in ten within about 6 and 4%, but one soft polar mode was 30% too low."}, "notes": ["The force constants are from frozen waves at 8 distinct wavevectors, on a superlattice that is at least 12 Å across.", "The LO–TO splitting is from Born charges and ε∞ found by perturbation theory with r²SCAN.", "The optical frequencies at Γ are without the shift of the longitudinal modes.", "The sums over the modes are given whether or not the crystal survives to each temperature, and leave out anharmonicity and thermal expansion.", "An instability between the calculated wavevectors could be missed, as could a weak one to a uniform strain.", "The Debye temperature is that of a Debye spectrum with the same mean frequency, and can lie far from the usual one, which rests on the sound waves.", "The dispersion's lines are in the reciprocal axes of the conventional cell, and run from Γ up to the wave that doubles the primitive cell. A point with * is interpolated, which is least sure for the lowest branches, and can make a real mode imaginary. At ζ = 0 the longitudinal modes have their shift for that direction.", "The remaining notes are on the crystal's structure and ground state.", "The gap in r²SCAN is typically 20 to 30% too narrow, by our tests."], "values": {"has_imaginary_modes": false, "highest_frequency_cm-1": 645, "optical_frequencies_at_gamma_cm-1": [89, 89, 136, 272, 278, 278, 297, 297, 570], "highest_longitudinal_frequency_at_gamma_cm-1": 644, "frequencies_at_zone_boundary_cm-1": {"L": [41, 50, 112, 120, 173, 186, 236, 266, 299, 312, 360, 533], "A": [52, 52, 77, 77, 98, 135, 280, 280, 284, 299, 299, 645], "M": [56, 63, 114, 116, 165, 192, 236, 274, 295, 308, 369, 537]}, "dispersion_cm-1": {"(ζ, 0, 0)": {"ζ = 0": [0, 0, 0, 89, 92, 136, 272, 278, 294, 297, 377, 570], "ζ = 1/8*": [29, 29, 58, 94, 105, 137, 265, 276, 297, 301, 379, 564], "ζ = 1/4": [49, 52, 88, 106, 137, 149, 253, 274, 296, 307, 382, 552], "ζ = 3/8*": [58, 60, 105, 114, 158, 178, 241, 273, 295, 308, 376, 541], "ζ = 1/2": [56, 63, 114, 116, 165, 192, 236, 274, 295, 308, 369, 537]}, "(ζ, ζ, 0)": {"ζ = 0": [0, 0, 0, 89, 92, 136, 272, 278, 294, 297, 377, 570], "ζ = 1/6*": [43, 67, 91, 123, 142, 149, 248, 279, 294, 309, 379, 547], "ζ = 1/4": [47, 73, 107, 137, 162, 173, 229, 283, 296, 313, 365, 532], "ζ = 1/3*": [41, 81, 108, 136, 174, 177, 218, 284, 299, 317, 356, 526], "ζ = 1/2": [56, 63, 114, 116, 165, 192, 236, 274, 295, 308, 369, 537]}, "(0, 0, ζ)": {"ζ = 0": [0, 0, 0, 89, 89, 174, 278, 278, 281, 297, 297, 644], "ζ = 1/8*": [17, 17, 30, 88, 88, 171, 278, 278, 281, 297, 297, 644], "ζ = 1/4*": [33, 33, 59, 85, 85, 160, 279, 279, 282, 298, 298, 645], "ζ = 3/8*": [46, 46, 80, 80, 85, 145, 280, 280, 284, 299, 299, 645], "ζ = 1/2": [52, 52, 77, 77, 98, 135, 280, 280, 284, 299, 299, 645]}}, "density_of_states": {"bin_width_cm-1": 40, "percent_of_modes": [1, 16, 13, 10, 9, 5, 9, 19, 4, 4, 0, 0, 0, 6, 1, 0, 0]}, "mean_frequency_cm-1": 223, "mean_frequency_by_element_cm-1": {"Ba": 95, "Ga": 176, "P": 253, "O": 367}, "debye_temperature_of_the_mean_frequency_K": 427, "widest_gap_cm-1": 144, "branch_groups": [{"branches": 6, "range_cm-1": [0, 192], "kinetic_energy_percent": {"Ba": 48, "Ga": 37, "P": 10}}, {"branches": 5, "range_cm-1": [218, 382], "kinetic_energy_percent": {"P": 47, "O": 37, "Ga": 13}}, {"branches": 1, "range_cm-1": [526, 645], "kinetic_energy_percent": {"O": 86, "Ga": 13}}], "zero_point_energy_meV_per_atom": 41.4, "vibrational_free_energy_meV_per_atom": {"50 K": 41, "100 K": 37, "200 K": 20, "298 K": -7, "600 K": -131, "1000 K": -353}, "vibrational_entropy_J_per_K_mol_atoms": {"50 K": 4.0, "100 K": 10.7, "200 K": 22.1, "298 K": 30.5, "600 K": 46.8, "1000 K": 59.3}, "isochoric_heat_capacity_J_per_K_mol_atoms": {"50 K": 6.6, "100 K": 13.0, "200 K": 19.6, "298 K": 22.1, "600 K": 24.2, "1000 K": 24.7}, "isochoric_specific_heat_at_298_K_J_per_g_K": 0.348, "mean_on_site_force_constant_N_per_m": {"Ba": 101, "Ga": 173, "P": 126, "O": 145}, "rms_displacement_along_one_axis_at_298_K_Å": {"Ba": 0.114, "Ga": 0.094, "P": 0.093, "O": 0.112}, "rms_displacement_along_one_axis_at_0_K_Å": {"Ba": 0.042, "Ga": 0.043, "P": 0.051, "O": 0.062}, "rms_displacement_by_axis_at_298_K_Å": {"Ba": {"c": 0.138, "perpendicular to c": 0.1}, "Ga": {"c": 0.09, "perpendicular to c": 0.096}, "P": {"c": 0.104, "perpendicular to c": 0.087}, "O": {"c": 0.095, "perpendicular to c": 0.12}}}, "structure": {"cell": {"a": 4.032, "c": 6.189}, "sites": [["Ba", "1a", 0, 0, 0], ["Ga", "1b", "1/3", "2/3", 0.4628], ["P", "1c", "2/3", "1/3", 0.5901], ["O", "1b", "1/3", "2/3", 0.1622]], "relaxed_in": "r²SCAN", "starting_structure": "a calculated one from the Open Quantum Materials Database"}, "ground_state": {"method": "r²SCAN", "program": "dft", "energy_above_hull_meV_per_atom": 71, "magnetic_order": "none"}, "notes_on_the_results": {"notes": ["The zone's boundary is listed only where a wave doubles the cell. The softest mode there has 84% of its kinetic energy on Ba, and moves the atoms mostly along c. Ba moves furthest."]}, "run_times": {"this_property": ["r²SCAN single point, 29 runs: from 10 s (4 atoms, 288 k-points) to 37 s (8 atoms, 144 k-points) on 4 vCPUs (Intel Xeon), summing to 13 min.", "r²SCAN single point, 28 runs (16 atoms, 72 k-points): 6 to 23 s each on 16 vCPUs, summing to 6.8 min.", "r²SCAN DFPT permittivity and Born charges with their ground state (4 atoms, 240 k-points, 756-point k-mesh for the density and further k-points of its own for the field's response): 1.7 min on 4 vCPUs (Intel Xeon).", "phonopy, phonon spectrum and thermal properties from given force constants (4 atoms): 2 s on 4 vCPUs (AMD EPYC).", "phonopy, phonon density of states from given force constants (4 atoms): 2 s on 4 vCPUs (AMD EPYC).", "phonopy, phonon dispersion from given force constants (4 atoms): 2 s on 4 vCPUs (AMD EPYC).", "Together these used 2.8 vCPU-hours."]}}